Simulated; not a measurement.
{"formula": "Ca3Hg2In", "space_group": "P4/mmm", "property": "Bader charges", "method": {"name": "r²SCAN, with Bader's analysis of the density", "program": "our DFT code", "known_error": "In our tests on over 100 crystals, our DFT code's and VASP's mean charges of an element differed by 0.01 e in the median, and by about 0.3 e at most, in perchlorates, where our DFT code's match a calculation with all the electrons."}, "notes": ["A Bader charge is not an oxidation state: in a salt it's usually smaller, and in an alloy it also counts how the atoms share the space.", "Our own script averages the atoms' charges, and gives any maximum of the density on a bond between two like atoms of a non-metal or metalloid to those atoms.", "Electrons between the atoms, as in an electride, count as an atom's unless the density has a maximum there.", "The values leave out spin–orbit coupling."], "values": {"mean_charges_e": {"Ca": 1.34, "Hg": -1.38, "In": -1.27}, "mean_basin_volumes_Å3": {"Ca": 15.2, "Hg": 38.2, "In": 40.7}}, "structure": {"cell": {"a": 3.773, "c": 11.429}, "sites": [["Ca", "1a", 0, 0, 0], ["Ca", "2g", 0, 0, 0.3242], ["Hg", "2h", 0.5, 0.5, 0.1661], ["In", "1d", 0.5, 0.5, 0.5]], "relaxed_in": "r²SCAN", "starting_structure": "a calculated one from the Open Quantum Materials Database"}, "ground_state": {"method": "r²SCAN", "program": "our DFT code", "energy_above_hull_meV_per_atom": 0, "magnetic_order": "none"}, "run_times": {"this_property": ["Our DFT code, r²SCAN single point with Bader charges (6 atoms, 588 k-points): 18 s on 4 vCPUs (Intel Xeon)."]}}